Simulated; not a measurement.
{"formula": "Ti2Pd8Zn", "space_group": "C2/m", "property": "orbital make-up of the electronic states", "method": {"name": "r²SCAN, with Löwdin's projections of the states", "program": "our DFT code", "known_error": "In our tests on 61 crystals, our DFT code and VASP agreed within 0.05 eV on a centre and 1 point on a share nine times in ten, but another choice of orbitals often changes a share by 10 to 60% of itself, and typically moves a centre by 0.1 eV, or by 0.3 for an early metal's d and 0.7 for a metal's p."}, "notes": ["Our DFT code projects the states on free atoms' orbitals, made orthogonal by Löwdin's method, and our own script averages over energy, so counts and shares are approximate.", "A shell's centre is the mean energy of the middle 80% of its filled states, over all its element's atoms, and its marks are the means around their 10% and 90% points. Its count includes its share of the bonds, so a formally empty shell has one too.", "In our tests against measurement (in arXiv:1505.05245 and arXiv:2007.11150), r²SCAN put the d states of Zn and Cd 1.6 to 3.2 eV too high.", "Energies are from the Fermi level, and states are counted down to −12 eV, or −17 for Ti 3d and Zn 3d. A shell may have gaps between its marks, so its centre is a mean and needn't be a level. Weight in a distant band can pull a mark far out, and the centre too.", "Densities of states are of both spins, and are converged to about 5%, except beside narrow peaks and in dips. Those at the Fermi level are averaged over about 0.1 eV, so beside a steep edge they take in its tail.", "The rest of the states lies in shells that aren't named, such as most elements' outer s, or in no orbital, as between the atoms. Most metals' empty p shells aren't projected on, so their neighbours' counts and shares take in part of that weight."], "values": {"filled_shells": {"Ti 3d": {"electrons_per_atom": 2.6, "centre_eV": -2.68, "lower_mark_eV": -5.0, "upper_mark_eV": -0.3}, "Pd 4d": {"electrons_per_atom": 9.3, "centre_eV": -3.19, "lower_mark_eV": -5.0, "upper_mark_eV": -1.3}, "Zn 3d": {"electrons_per_atom": 10.0, "centre_eV": -7.16, "lower_mark_eV": -7.2, "upper_mark_eV": -6.6}}, "states_at_the_fermi_level_per_eV_per_atom": 0.59, "mean_states_per_eV_per_atom_in_ranges_from_the_fermi_level": {"−1.5 to 0 eV": 0.78, "−0.3 to 0 eV": 0.52, "0 to 0.3 eV": 0.58, "0 to 1.5 eV": 0.72}, "shares_at_the_fermi_level_percent": {"Ti 3d": 37, "Pd 4d": 33, "the rest": 30}, "states_at_the_fermi_level_per_eV_per_atom_of_its_element": {"Ti 3d": 1.2, "Pd 4d": 0.26, "Zn 3d": 0.009}}, "structure": {"cell": {"a": 13.862, "b": 3.951, "c": 6.228, "beta": 105.97}, "sites": [["Ti", "4i", 0.2816, 0, 0.3357], ["Pd", "4i", 0.0994, 0, 0.4605], ["Pd", "4i", 0.1769, 0, 0.9184], ["Pd", "4i", 0.3506, 0, 0.7922], ["Pd", "4i", 0.4581, 0, 0.2665], ["Zn", "2a", 0, 0, 0]], "relaxed_in": "r²SCAN", "starting_structure": "a calculated one from the Alexandria database"}, "ground_state": {"method": "r²SCAN", "program": "our DFT code", "energy_above_hull_meV_per_atom": 90, "magnetic_order": "none"}, "notes_on_the_results": {"notes": ["Within 1.5 eV of the Fermi level the density of states, per eV and atom and averaged over about 0.1 eV, is highest (1.31) at the lower end of that range. Within 1.5 eV of the Fermi level it is lowest (0.44) at −0.35 eV."]}, "run_times": {"this_property": ["Our DFT code, r²SCAN single point with density of states (11 atoms, 486 k-points, 3,179-point k-mesh for the density of states): 2.4 min on 16 vCPUs (Intel Xeon)."]}}